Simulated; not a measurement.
{"step": "W(OH)F4* + H* → WF4* + H2O*", "face": "W(110)", "about": "Part of a network of reactions for the thermal atomic layer deposition of W on itself. The slab was cut from the crystal at rev-vdW-DF2's lattice (a = 3.172 Å), and is 6.7 Å thick, with its lowest 50% of atoms held. In rev-vdW-DF2's tests of this slab with Cl, CO and an adatom, a finer k-mesh than the energies' moved an energy of adsorption by up to 0.04 eV (2.1%), a wider cell (where the site was the same) by 0.010 eV (0.5%), and more held layers by 0.02 eV (0.8%), where the percentages are of those energies' mean size.", "method": "Plane-wave PAW DFT in our DFT code. rev-vdW-DF2 made the structures and vibrations, from starts that learned potentials proposed, and r²SCAN+rVV10, optB88-vdW and RPBE are single points on those structures. optB88-vdW is close kin to rev-vdW-DF2, so their agreement shows little, and RPBE has no dispersion, so it binds large fragments too weakly. A star marks what is adsorbed. Each fragment is alone in its cell on a clean face, where a film that grows is crowded and rough. Energies are electronic, with no zero-point energy unless they say so. The slab is W64, with its lowest 32 atoms held, in a cell of 1.14 nm² by 25 Å, with a dipole correction. Its k-mesh is 3×3 for structures and 3×3 for energies, which are extrapolated from a Gaussian smearing of 0.2 eV. Each energy had a search for lower electronic states. rev-vdW-DF2's also tested for a magnet, and the other methods have spin only where it found one. Wavenumbers are with the slab held still, so by the reduced mass the stretch of a bond to one of its atoms is too low, by up to about half where that atom is much the lighter. Reactants and products are each at their lowest found, and apart, from runs that aren't among those timed here. Atoms count as bonded within 1.22 times the sum of their covalent radii plus 0.1 Å, and hollows of different stacking aren't told apart.", "search": "The learned potential PET-MAD began 36 scans and 80 guesses with the bonds half made, and refined the lowest. Another learned potential climbed from 32 copies of the lowest tops. DFT tried 2 of the lowest paths, and a lower one may exist. Moves between sites and conformers are taken to be faster than the step. One calculator jumped between all these structures, which is the likely cause of any warning on its trajectory's energy.", "known_errors": ["Against 15 barriers of small molecules on Ru, Rh, Ir and NiAl, derived from measurements (three are those of functionals that match molecular beams, one of them RPBE), the mean absolute error was 0.41 eV (46% of the mean size) in rev-vdW-DF2, 0.50 (55%) in r²SCAN+rVV10, 0.35 (39%) in optB88-vdW and 0.16 (18%) in RPBE. On average rev-vdW-DF2 put the 7 from the gas 0.56 eV (77%) too low, the 5 splittings on the surface 0.29 eV (31%) too low and the 3 recombinations 0.28 eV (22%) too high. In rev-vdW-DF2, 29 differences between them of over 0.2 eV (0.87 on average) were 58% off, and 86% had the right sign. So rev-vdW-DF2 missed our pass mark (0.2 eV and 25%, with differences under 50% off and 85% right in sign). RPBE met it. Trends between faces are barely tested. No measured case had a halogen, a precursor or a large ligand, or was on Mo or a silicide.", "In all 26 whole reactions that were checked against tabulated enthalpies (of metal halides, carbonyls and RuO₄), all four methods put the way from the gaseous precursor to the film too far uphill, by a mean 1.6 to 1.9 eV a molecule (47% to 57% of the mean size). Their spread doesn't show this error, and how it's shared among the steps is unknown.", "A random 162 steps were searched again on PET-MAD alone, about three times as hard and from another seed. In rev-vdW-DF2 its top was over 0.1 eV lower (about 14% of a typical barrier) in 24, and that much higher in 11. Only 10 of the lower ones were converged saddles that lead to the products, and those were at most 0.5 eV lower.", "As a test of the program alone, VASP made r²SCAN+rVV10 single points on the same structures for 1099 steps of smaller fragments without spin. Its barriers differed from our DFT code's by a mean 0.004 eV (0.6% of their mean size), and by at most 0.03."], "outcome": "The top is a saddle that was converged on DFT's forces, with a negative curvature along its mode. DFT relaxations from its two sides gave the structures before and after it. Those could stop at 0.05 eV/Å, so either may be a shelf and no true minimum. It's the highest point of a path of several stages, not all of which DFT followed.", "top_above_the_reactants_eV": {"rev-vdW-DF2": 1.81, "r²SCAN+rVV10": 1.96, "optB88-vdW": 1.85, "RPBE": 1.8, "range": "0.16 eV, 9% of their mean size (0.15 eV without RPBE)"}, "reaction_energy_eV": {"rev-vdW-DF2": 0.82, "r²SCAN+rVV10": 0.95, "optB88-vdW": 0.82, "RPBE": 0.61, "range": "0.34 eV, 42% of their mean size (0.13 eV without RPBE)", "signs": "agree"}, "rates": {"about": "By transition-state theory, at kT/h over the highest in free energy of the top and the two sides, with no tunnelling, diffusion or count of equivalent paths. Where two fragments meet, a constant is per site, and is to be multiplied by both coverages. The adsorbate's atoms vibrate harmonically on a rigid slab, with imaginary modes and those under 50 cm⁻¹ raised to that, which understates the entropy of what is loosely bound.", "°C": [200, 300, 400], "forward": {"rev-vdW-DF2_zero_point_change_to_the_top_eV": -0.05, "rev-vdW-DF2_prefactor_over_the_top_at_300_°C_per_s": "1.1e+13", "log10_rate_constant_per_s": {"rev-vdW-DF2": [-5.8, -2.4, -0.1], "r²SCAN+rVV10": [-7.3, -3.7, -1.2], "optB88-vdW": [-6.2, -2.8, -0.4], "RPBE": [-5.6, -2.3, 0.0], "range": [1.7, 1.4, 1.2], "range_without_RPBE": [1.5, 1.3, 1.1]}}, "backward": {"rev-vdW-DF2_zero_point_change_to_the_top_eV": -0.16, "rev-vdW-DF2_prefactor_over_the_top_at_300_°C_per_s": "1.2e+12", "log10_rate_constant_per_s": {"rev-vdW-DF2": [3.3, 4.8, 5.9], "r²SCAN+rVV10": [3.1, 4.7, 5.8], "optB88-vdW": [2.7, 4.4, 5.5], "RPBE": [1.2, 3.1, 4.5], "range": [2.1, 1.7, 1.4], "range_without_RPBE": [0.6, 0.4, 0.4]}}}, "in_rev-vdW-DF2": {"apart": {"W(OH)F4*": "W to 4 W; F to 1 W (×3); O to 1 W", "H*": "H to 3 W", "WF4*": "W to 4 W; F to 1 W (×3)", "H2O*": "O to 1 W"}, "along_the_path": {"before": {"eV_against_the_top_on_the_structures_mesh": -1.74, "parting_W1–O6_Å": 1.99, "forming_O6–H8_Å": 2.89, "bonded": "W to 4 W; F to 1 W (×3); O to 1 W; H to 2 W"}, "top": {"eV_against_the_top_on_the_structures_mesh": 0.0, "parting_W1–O6_Å": 2.13, "forming_O6–H8_Å": 1.17, "bonded": "W to 4 W; F to 1 W (×3); O to 1 W"}, "after": {"eV_against_the_top_on_the_structures_mesh": -0.19, "parting_W1–O6_Å": 2.15, "forming_O6–H8_Å": 0.99, "bonded": "W to 4 W; F to 1 W (×3)"}}, "at_the_top": {"bonds_to_the_slab_Å": {"W1–W(s)": [2.65, 2.69, 2.96, 2.99], "F2–W(s)": [2.22], "F3–W(s)": [2.25], "F4–W(s)": [2.19], "O6–W(s)": [2.38]}, "own_bonds_Å": {"W1–F2": 2.01, "W1–F3": 2.0, "W1–F4": 2.01, "W1–F5": 1.94, "W1–O6": 2.13, "O6–H7": 0.98, "O6–H8": 1.17}, "bader_charge_e": -1.09, "bader_charges_e": {"W1": 1.83, "F2": -0.68, "F3": -0.68, "F4": -0.67, "F5": -0.65, "O6": -1.15, "H7": 0.6, "H8": 0.3}, "work_function_eV": {"clean": 5.02, "with_it": 5.36}, "d_band_centre_of_the_bonded_atoms_when_clean_eV": 0.0, "largest_move_of_a_slab_atom_Å": 0.13, "wavenumbers_cm-1": "975i 68 84 98 103 133 145 155 171 177 253 268 287 309 326 465 472 485 493 565 686 935 1327 3536", "structure_Å": "W1 0.00 0.00 2.10; F2 -1.12 -1.66 2.26; F3 1.05 1.70 2.24; F4 -1.68 1.09 2.29; F5 0.03 -0.07 4.04; O6 1.90 -0.92 2.39; H7 2.06 -1.55 3.12; H8 2.86 -0.63 1.78; W(s) -1.01 -1.43 0.06; W(s) -1.83 1.21 0.11; W(s) 1.73 -1.32 0.05; W(s) 0.94 1.36 0.03"}}, "run_times": ["a search for a fragment's poses with the learned potential PET-MAD (71 atoms): 488 s on 16 vCPUs (AMD EPYC).", "a search for a step's saddles with the learned potential PET-MAD (72 atoms): 3,900 s on 16 vCPUs (Intel Xeon).", "rev-vdW-DF2 search for a saddle and its ends in our DFT code, with the learned potential PET-MAD choosing the steps (72 atoms): 1,832 s on 16 vCPUs (AMD EPYC).", "rev-vdW-DF2 relaxation of a slab in our DFT code (64 atoms): 78 s on 16 vCPUs (Intel Xeon).", "rev-vdW-DF2 single point on a slab in our DFT code, with a search for lower electronic states, 3 runs (64 to 72 atoms): 122 to 445 s each on 16 vCPUs (AMD EPYC, Intel Xeon).", "r²SCAN+rVV10 single point on a slab in our DFT code, with a search for lower electronic states, 2 runs (64 to 72 atoms): 151 to 438 s each on 16 vCPUs (AMD EPYC, Intel Xeon).", "optB88-vdW single point on a slab in our DFT code, with a search for lower electronic states, 2 runs (64 to 72 atoms): 45 to 80 s each on 16 vCPUs (AMD EPYC).", "RPBE single point on a slab in our DFT code, with a search for lower electronic states, 2 runs (64 to 72 atoms): 29 to 91 s each on 16 vCPUs (AMD EPYC, Intel Xeon).", "searches for saddles and their ends with a learned potential, and not DFT (72 atoms): 24 s on one shared H100.", "rev-vdW-DF2 force constants of an adsorbate by finite differences in our DFT code, 2 runs (72 atoms): 1,157 to 1,590 s each on 16 vCPUs (AMD EPYC, Intel Xeon)."]}